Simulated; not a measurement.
{"title": "A matched pair for the selective deposition of Ru: Ru(EtCp)₂, with no inhibitor, on NiSi(010) and on SiOCH", "precursor": "Ru(EtCp)₂ [bis(ethylcyclopentadienyl)ruthenium]", "co-reactant": "H₂ [hydrogen]", "series": ["Selective deposition: Ru(EtCp)₂ [bis(ethylcyclopentadienyl)ruthenium], with no inhibitor, on two surfaces. The first is each member in turn, and the second is methylated amorphous SiO₂ (a model of SiOCH), with 2.8 Si–CH₃ and 1.4 OH per nm²"], "method": "Plane-wave PAW DFT, on periodic slabs. Learned potentials quenched any glass and proposed the poses and paths, and r²SCAN+rVV10 refined the lowest, so it gives the structures, bond lengths and charges. The other functionals' energies are single points on those structures, with hybrids only where the slab has a gap. A lower pose or path may exist, and only a few sorts of first reaction were searched.", "known_errors": "Such calculations failed our test of whether they predict a measured selectivity. A kinetic rule, which we fixed beforehand, turned their energies into a call of growth on one surface, on the other, or with no selectivity. It was right for 22 of 50 published cases (44%), where always saying “no selectivity” is right for 25. Of the 25 selective cases it got 6 and had 3 backwards, and it called 9 of the other 25 selective. Where all the functionals agreed it was right for 19 of 38. On 24 further cases it got 11, as does that same guess. This tests the slabs, the energies and that rule together, and says nothing of any one energy's accuracy. The simpler comparisons of rates that are given here weren't tested themselves, and neither they nor the methods' agreement should be read as a forecast of whether or where a film grows. Each surface is one small, ideal patch, which is taken to stay as it is. A rate is that of the most reactive site that was found, however scarce, so a face with few such sites can seem as reactive as one with many. Steps, grain boundaries, dirt, later reactions, the precursor's decomposition in the gas and the growth of nuclei are left out, so a ratio of first steps' rates isn't a film's selectivity. This method's transition states missed our check against measurements: r²SCAN+rVV10 put 18 of 19, mostly of small molecules on silicon and metals, lower against the gas than experiments do, and was off by 0.38 eV on average (76% of their mean size, or 3.7 decades in a rate at 250 °C), and rev-vdW-DF2 by 0.30 eV (59%). A second check judged r²SCAN+rVV10's mean errors by pass marks that we fixed beforehand. Its measurements are mostly of small molecules, and its desorptions mostly of weakly bound ones, near 200 K. The 55 free-energy barriers to desorption from metals were 22% off, mostly too high, which passes, but is no better than guessing one value for all (rev-vdW-DF2 was 30% off, mostly too low, and misses). Without Au and Ag r²SCAN+rVV10's error is 32%, which would miss. The 31 on bare oxides and graphite were 18% off, which passes (rev-vdW-DF2 was 29% off, and misses). The 20 prefactors of desorption were 1.5 decades off, mostly too high, which only just passes, but is no better than guessing one value for all. The 16 free-energy barriers to a first reaction on metals were 26% off, mostly too low, which misses (rev-vdW-DF2 was 26% off, mostly too low, and misses). The 14 free-energy barriers to a layer's decomposition on metals were 51% off, mostly too high, which misses, and is no better than guessing one value for all (rev-vdW-DF2 was 50% off, and misses). The worst was four times too high, in a perfect layer that left its fragments no free site, and 3 more layers gave no value. The 10 chances that a precursor reacts at a collision were 4.2 decades off, too high in 8, which misses, and is no better than guessing one value for all (rev-vdW-DF2 was 4.0 decades off, too high in 8, and misses). About half of those references are our estimates from the dose that saturates a face, whereas the calculation is for its best site. The 12 chances that H₂ or CH₄ reacts at a collision with a metal were 1.6 decades off, too high in 12, which passes (rev-vdW-DF2 was 1.0 decades off, too high in 10, and passes). The 43 full layers' densities were 27% off, which misses. On metals the outcome was right for 42 of 43 molecules that react on heating, and 18 of 27 that leave whole, which misses. Another 5 of its slowest cases hadn't ended. No rate was checked for a precursor of Mo, Ru or Hf, on a native oxide, or for any precursor on a layer. The NiSi(010) slab isn't in its lowest form. The values here count from the slab as it was prepared, unless they say otherwise. We didn't test whether a state has taken a lower form. The SiOCH slab may not be in its lowest form. ", "definitions": "Energies are electronic ones, in eV, with no zero-point term. A binding energy, a top and a reaction energy count from the surface and the molecule apart, and are negative where they lie lower. A reaction's top is its highest saddle, or what stands in for one, and its products may lie higher still. Its barrier is that top above the whole molecule's bound state, as it's given. No barrier was searched between that state and the gas or a path's start, so the desorption barrier is taken as the binding's size. A reaction's values are those of the site where its path was followed, and its product may lie lower at another. A table of the fastest reaction's rates takes each method's own fastest at each temperature. A star marks what is bound to the surface, and ·H a molecule or ligand that has taken up a hydrogen.", "rates": {"about": "Rates are by transition-state theory, from each named method's energies on r²SCAN+rVV10's structures, with a value for each temperature. The spread is the range of the methods' logarithms. rev-vdW-DF2 and optB88-vdW are close kin, so their agreement shows little. Gases are ideal, with their translation, rigid rotation, symmetry number and spin. Calculated vibrations are r²SCAN+rVV10's harmonic ones, of the whole molecule and of the surface's light atoms that it engages. A small imaginary one counts as real, and any under 50 cm⁻¹ is raised to that. Estimated vibrations come from a rule of ours, which turns a gas's rigid motions into soft vibrations and is fitted to calculated ones, so their prefactors are only typical ones. On 919 calculated states, most of them outside that fit, it misses the free energy's thermal part by 12% on average (about 13-fold in a rate at 280 °C), and by far more with bulky ligands, so it's shifted to match a like calculated state where there is one. Every site is taken to cover 0.2 nm², to match the calculated one, to ignore its neighbours and to trap each molecule that strikes it while it's empty. Desorption follows from that by detailed balance. “At once” marks a constant over kT/h, about 10¹³ s⁻¹, where this theory fails and no spread is given. A reaction's rate is how fast an unreacted site is converted for good, if that were its only reaction. A product can fall back until its by-product leaves, or until a further step uses it up, which is assumed to take a second. Only the time that a site spends unreacted is counted, so a rate can exceed that step's. An H atom that splits off an arriving molecule on a metal is assumed not to return. The rate includes the wait for a molecule, so it can't exceed the collisions, and methods that all reach that limit may still differ on the barrier. Tunnelling, other conformers and a weakly bound molecule's free gliding are left out, so the spread isn't the whole error. These are single steps on an ideal face, and not rates of growth.", "celsius": [150, 250, 350], "pressures_Pa": {"precursor": 10, "co-reactant": 100}}, "surfaces": {"NiSi(010)": {"is": "bare NiSi(010), in the setting Pnma, whose b is the shortest axis", "note": "This five-layer slab takes a (1×2) distortion of up to 0.5 Å, which is calculated and not a measured one, and an adsorbate can change it.", "work_function_eV": {"r²SCAN+rVV10": 4.78}}, "SiOCH": {"is": "methylated amorphous SiO₂ (a model of SiOCH), with 2.8 Si–CH₃ and 1.4 OH per nm²", "note": "This is one patch of 1.5 nm² of one glass, whose sites differ from each other and from other patches'. It has strained small rings, and hollows about 5 Å deep. Its methyls are all on top, where a real low-k film also has them inside, and often pores.", "slab's_band_edges_from_the_vacuum_eV": {"r²SCAN+rVV10": {"highest_filled": -7.73, "lowest_empty": -1.43}, "HSE06-D3(BJ)": {"highest_filled": -8.57, "lowest_empty": -1.24}}}}, "precursor_on_the_clean_surfaces": {"NiSi(010)": {"cell": "1.13 nm², 80 atoms before the gas, 3×3 k-points and 510 eV", "doubts": ["Some of these results are doubtful; see the notes after them."], "whole_molecule": {"held_by": "2 bonds between its Ru and the face's Si, 1 bond between its C and the face's Si and 3 bonds between its C and the face's Ni", "shortest_distances_Å": {"its Ru to the face's Si": 2.36, "its C to the face's Si": 1.89, "its C to the face's Ni": 2.11}, "its_most_stretched_bond": "Ru–C, by 97%", "bader_charge_of_the_bound_molecule_e": -1.13, "binding_energy_eV": {"r²SCAN+rVV10": -2.3, "rev-vdW-DF2": -1.96, "optB88-vdW": -1.98, "spread": "0.34 eV (15%)"}, "vibrations": "calculated"}, "fastest_reaction_by_r²SCAN+rVV10_at_250_C": {"equation": "Ru(EtCp)₂ → Ru(EtCp)* + EtCp*", "doubts": ["Some of these results are doubtful; see the notes after them."], "sort": "scission of its Ru–EtCp bond", "lengths_at_its_top_Å": {"Ru–C, parting": 4.73}, "bader_charge_of_the_gas's_atoms_at_its_end_e": -1.01, "barrier_eV": {"r²SCAN+rVV10": 0.42, "rev-vdW-DF2": 0.45, "optB88-vdW": 0.37, "spread": "0.08 eV (19%)"}, "reaction_energy_eV": {"r²SCAN+rVV10": -3.24, "rev-vdW-DF2": -2.86, "optB88-vdW": -2.87, "spread": "0.38 eV (12%)"}, "vibrations": "calculated", "log10_prefactor_per_second_at_250_C": 13.4, "notes_on_the_results": {"doubts": ["One of its bonds parts where no saddle was located, so its saddle is that of another stage.", "On its path the molecule comes near its periodic image, so the values include that contact."]}}, "other_reactions": [{"equation": "Ru(EtCp)₂ → C₁₄H₁₇Ru* + H*, by C–H scission", "doubts": ["Some of these results are doubtful; see the notes after them."], "r²SCAN+rVV10": {"reaction_energy_eV": -2.46}, "notes_on_the_results": {"doubts": ["On its path the molecule comes near its periodic image, so the values include that contact.", "Its reaction energy is that of a lower form of the product, to which no way was calculated."]}}], "notes_on_the_results": {"doubts": ["The bound molecule comes within 2.5 Å of its periodic image, so its energy includes that contact.", "The bound molecule has a bond far longer than in the gas (Ru–C, by 97%), so it's only loosely called whole. Its binding, and the barriers that count from it, are those of a molecule that has already opened or partly come apart."]}}, "SiOCH": {"cell": "1.45 nm², 109 atoms before the gas, 1×1 k-points and 540 eV", "whole_molecule": {"held_by": "no bond or hydrogen bond, going by distances", "shortest_distances_Å": {"its C to the face's H": 2.1}, "bader_charge_of_the_bound_molecule_e": 0.03, "binding_energy_eV": {"r²SCAN+rVV10": -0.84, "rev-vdW-DF2": -0.77, "optB88-vdW": -1.1, "HSE06-D3(BJ)": -0.97, "ωB97M-V": -0.9, "spread": "0.33 eV (39%)"}, "vibrations": "calculated", "desorption": {"log10_prefactor_per_second_at_250_C": 17.3, "log10_rate_constant_per_second": {"r²SCAN+rVV10": [8.6, 10.3, 11.4], "rev-vdW-DF2": [9.3, 10.9, 11.9], "optB88-vdW": [5.5, 7.8, 9.3], "HSE06-D3(BJ)": [7.0, 9.0, 10.3], "ωB97M-V": [7.8, 9.6, 10.8], "spread": [3.8, 3.1, 2.6]}}}, "fastest_reaction_by_r²SCAN+rVV10_at_250_C": {"equation": "O–H* + Ru(EtCp)₂ → O–Ru(EtCp)* + EtCpH", "doubts": ["Some of these results are doubtful; see the notes after them."], "sort": "exchange of its EtCp with the face's O–H", "lengths_at_its_top_Å": {"O–H, parting": 1.24, "H–C, forming": 1.35, "Ru–O, forming": 2.17}, "barrier_eV": {"r²SCAN+rVV10": 2.02, "rev-vdW-DF2": 1.98, "optB88-vdW": 1.91, "HSE06-D3(BJ)": 2.21, "ωB97M-V": 2.35, "spread": "0.44 eV (22%)"}, "reaction_energy_with_the_by_product_in_the_gas_eV": {"r²SCAN+rVV10": 1.98, "rev-vdW-DF2": 1.89, "optB88-vdW": 1.57, "HSE06-D3(BJ)": 1.96, "ωB97M-V": 2.02, "spread": "0.45 eV (23%)"}, "desorption_barrier_of_the_by_product_eV": {"r²SCAN+rVV10": 1.73, "rev-vdW-DF2": 1.62, "optB88-vdW": 1.71, "HSE06-D3(BJ)": 1.57, "ωB97M-V": 1.57, "spread": "0.16 eV (9%)"}, "vibrations": "calculated", "log10_prefactor_per_second_at_250_C": 12.2, "notes_on_the_results": {"doubts": ["A stretch of its way has no located saddle, and a higher one may lie there."]}}}}, "co_reactant_on_the_clean_surface": {"NiSi(010)": {"cell": "1.13 nm², 80 atoms before the gas, 3×3 k-points and 510 eV", "whole_molecule": {"held_by": "no bond or hydrogen bond, going by distances", "shortest_distances_Å": {"its H to the face's Ni": 1.68}, "its_most_stretched_bond": "H–H, by 10%", "bader_charge_of_the_bound_molecule_e": -0.03, "binding_energy_eV": {"r²SCAN+rVV10": -0.33, "rev-vdW-DF2": -0.17, "optB88-vdW": -0.1, "spread": "0.23 eV (70%)"}, "vibrations": "calculated", "desorption": {"log10_prefactor_per_second_at_250_C": 14.9, "log10_rate_constant_per_second": {"r²SCAN+rVV10": [12.1, 12.7, 13.0], "rev-vdW-DF2": ["at once", "at once", "at once"], "optB88-vdW": ["at once", "at once", "at once"]}}}, "fastest_reaction_by_r²SCAN+rVV10_at_250_C": {"equation": "H₂ → H* + H*", "doubts": ["Some of these results are doubtful; see the notes after them."], "sort": "scission of its H–H bond", "lengths_at_its_top_Å": {"H–H, parting": 1.44}, "bader_charge_of_the_gas's_atoms_at_its_end_e": -1.34, "barrier_eV": {"r²SCAN+rVV10": 0.45, "rev-vdW-DF2": 0.42, "optB88-vdW": 0.44, "spread": "0.03 eV (7%)"}, "top_eV": {"r²SCAN+rVV10": 0.12, "rev-vdW-DF2": 0.24, "optB88-vdW": 0.34, "spread": "0.22 eV (183%)"}, "reaction_energy_eV": {"r²SCAN+rVV10": -1.33, "rev-vdW-DF2": -1.05, "optB88-vdW": -1.06, "spread": "0.28 eV (21%)"}, "vibrations": "calculated", "log10_prefactor_per_second_at_250_C": 12.9, "notes_on_the_results": {"doubts": ["Its reaction energy is that of a lower form of the product, to which no way was calculated."]}}, "log10_rate_of_the_fastest_reaction_per_site_per_second": {"r²SCAN+rVV10": [2.7, 2.9, 3.1], "rev-vdW-DF2": [1.2, 1.7, 2.1], "optB88-vdW": [0.1, 0.8, 1.3], "spread": [2.6, 2.1, 1.8]}}}, "co_reactant_on_what_the_precursor_leaves_at_250_C": {"SiOCH": {"the_fragment": "It's the product of O–H* + Ru(EtCp)₂ → O–Ru(EtCp)* + EtCpH. The fragment is taken as given. By r²SCAN+rVV10 at 250 °C and 10 Pa it forms at 10^-14.5 s⁻¹ for each site. That first reaction has doubts of its own. An atom that is called the face's may be the fragment's.", "cell": "1.45 nm², 125 atoms before the gas, 1×1 k-points and 540 eV", "whole_molecule": {"held_by": "2 bonds between its H and the face's Ru", "shortest_distances_Å": {"its H to the face's Ru": 1.72}, "its_most_stretched_bond": "H–H, by 15%", "bader_charge_of_the_bound_molecule_e": -0.03, "binding_energy_eV": {"r²SCAN+rVV10": -0.53, "rev-vdW-DF2": -0.43, "optB88-vdW": -0.41, "HSE06-D3(BJ)": -0.53, "ωB97M-V": -0.49, "spread": "0.12 eV (23%)"}, "vibrations": "calculated", "desorption": {"log10_prefactor_per_second_at_250_C": 15.3, "log10_rate_constant_per_second": {"r²SCAN+rVV10": [10.1, 11.1, 11.8], "rev-vdW-DF2": [11.3, 12.1, 12.6], "optB88-vdW": [11.5, 12.2, 12.7], "HSE06-D3(BJ)": [10.1, 11.1, 11.8], "ωB97M-V": [10.6, 11.5, 12.1], "spread": [1.4, 1.1, 0.9]}}}, "fastest_reaction_by_r²SCAN+rVV10_at_250_C": {"equation": "Ru(EtCp)* + H₂ → RuH* + EtCpH", "doubts": ["Some of these results are doubtful; see the notes after them."], "sort": "transfer of its hydrogen to the fragment's EtCp", "lengths_at_its_top_Å": {"H–H, parting": 2.02, "H–C, forming": 1.5, "Ru–H, forming": 1.54}, "reaction_energy_with_the_by_product_in_the_gas_eV": {"r²SCAN+rVV10": 3.14, "rev-vdW-DF2": 3.48, "optB88-vdW": 3.49, "HSE06-D3(BJ)": 3.05, "ωB97M-V": 3.08, "spread": "0.44 eV (14%)"}, "the_same_with_the_product_settled_to_a_lower_form_which_the_rates_do_not_use_eV": {"r²SCAN+rVV10": 3.03, "rev-vdW-DF2": 3.35, "optB88-vdW": 3.36, "HSE06-D3(BJ)": 2.93, "ωB97M-V": 2.91, "spread": "0.45 eV (15%)"}, "desorption_barrier_of_the_by_product_eV": {"r²SCAN+rVV10": 3.23, "rev-vdW-DF2": 3.51, "optB88-vdW": 3.51, "HSE06-D3(BJ)": 3.06, "ωB97M-V": 2.91, "spread": "0.60 eV (19%)"}, "vibrations": "calculated", "log10_prefactor_per_second_at_250_C": 13.3, "notes_on_the_results": {"doubts": ["By r²SCAN+rVV10 at 250 °C its product mostly falls back, so its rate rests on the assumed further step, and would be higher if that is quicker.", "Another proposed path, which might be lower, came to nothing in DFT.", "The total spin changes on its way, and that crossing wasn't calculated."]}}, "other_reactions": [{"equation": "Ru(EtCp)* + H₂ → RuH(EtCp)* + H*, with that H on an atom that held the fragment", "doubts": ["Some of these results are doubtful; see the notes after them."], "r²SCAN+rVV10": {"reaction_energy_eV": 0.22}, "notes_on_the_results": {"doubts": ["At 250 °C its product mostly falls back.", "Its reaction energy is that of a lower form of the product, to which no way was calculated."]}}]}}, "comparison": {"about": "These are calculated steps on ideal slabs, and no forecast of whether or where a film grows, even where the methods agree. A rule that we built on such steps called 22 of 50 published cases of selective deposition rightly (44%), where always saying “no selectivity” gets 25. What follows comes from the same states as the rates above. The precursor's uptake is how often an empty site gains it for at least a second. Where the bound molecule stays that long, every collision is assumed to count, less any that a calculated saddle before that state turns back. Otherwise it's the collisions times the chance of its likeliest reaction that leaves its central atom there. It has a range where a product can fall back or carry that atom off, or where the whole molecule, if it ignored its neighbours, would fill most sites but leaves within a second, as the further step that uses that state up takes a second or no time. Where r²SCAN+rVV10 has a by-product leave within that second, its calculated exit is the further step, and gives no range.", "log10_of_the_precursor's_uptake_on_NiSi(010)_over_that_on_SiOCH": {"r²SCAN+rVV10": ["18.8 to 22.8", 18.6, 15.6], "rev-vdW-DF2": ["19.1 to 22.0", 17.8, 15.0], "optB88-vdW": ["14.4 to 18.1", 14.7, 12.4], "spread": [4.7, 3.9, 3.2]}, "at_250_C": "By r²SCAN+rVV10, on NiSi(010) the precursor binds by 2.3 eV and stays, and is assumed to be taken up at every collision, which is an upper limit, as any barrier on its way in is left out. On NiSi(010) its bound state already has a bond far longer than in the gas, and so is partly reacted. On SiOCH the precursor is taken up by reacting (O–H* + Ru(EtCp)₂ → O–Ru(EtCp)* + EtCpH), at under 10^-10 s⁻¹. On SiOCH part of that reaction's way has no calculated top, so the rate may be too high. Its calculated uptake is at least tenfold faster on NiSi(010) by all 3 methods."}, "run_times": {"about": "Measured hours of all the calculations that this pair draws on, most of which other records share. A card is a GPU.", "programs": ["dft", "dft", "PET-MAD-S 1.6.0", "dft-python", "simple-dftd3 1.7"], "r²SCAN+rVV10": {"core_hours": 1115.55, "card_hours": 0.04}, "rev-vdW-DF2": {"core_hours": 36.26}, "optB88-vdW": {"core_hours": 50.52}, "HSE06-D3(BJ)": {"core_hours": 10.07, "card_hours": 0.12}, "ωB97M-V": {"core_hours": 32.08, "card_hours": 0.28}, "searches, and other runs": {"core_hours": 200.16, "card_hours": 0.11}}}